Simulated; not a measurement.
{"formula": "SrMg4Ga4", "space_group": "P4_2/nmc", "property": "plasma frequency and Fermi velocity", "method": {"name": "r²SCAN", "program": "The DFT code and BoltzTraP2 26.3.1", "known_error": "In our tests on 28 metals, its plasma frequencies missed the measured ones by 13% in the median and were mostly too high, most of all in the magnets Fe and FeSn, at 1.7 and 2.6 times the measured."}, "notes": ["BoltzTraP2 interpolated the bands from 2205 irreducible k-points. The sums over the Fermi surface are at 300 K, without spin–orbit coupling. The plasma frequency is Drude's, unscreened. All electrons are taken to have one mean free path λ, which isn't calculated. Correlations that make electrons heavier are left out."], "structure": {"origin_choice": 2, "cell": {"a": 6.702, "c": 9.108}, "sites": [["Sr", "2a", 0.75, 0.25, 0.75], ["Mg", "8g", 0.25, -0.002, 0.6287], ["Ga", "8g", 0.25, 0.0647, 0.9274]], "relaxed_in": "r²SCAN", "starting_structure": "a calculated one from the Alexandria database"}, "values": {"plasma_frequency_eV": 2.66, "rms_fermi_velocity_1e5_m_per_s": 4.45, "resistivity_times_mean_free_path_1e-16_ohm_m2": 34.0, "lowest_plasma_frequency_eV": 1.83, "highest_plasma_frequency_eV": 3.0, "resistivity_times_mean_free_path_along_best_axis_1e-16_ohm_m2": 27.7, "resistivity_times_mean_free_path_along_worst_axis_1e-16_ohm_m2": 62.8}, "ground_state": {"method": "r²SCAN", "program": "dft", "energy_above_hull_meV_per_atom": 79, "magnetic_order": "none"}, "notes_on_the_results": {"notes": ["The plasma frequency is 3.00 eV in the ab plane and 1.83 along c, with a root mean square of 2.66. On their own k-mesh, these sums have 0.31 states per eV and atom at the Fermi level.", "The resistivity times λ is 27.7 × 10⁻¹⁶ Ω m² in the ab plane and 62.8 along c, with a harmonic mean of 34.0."]}, "run_times": {"this_property": ["r²SCAN single point with band energies, 12 runs (18 atoms, 108 k-points): from 11 s (bands at 30 k-points) to 2.2 min (bands at 1,102 k-points) on 16 vCPUs (Intel Xeon), summing to 12 min.", "BoltzTraP2, band interpolation and Boltzmann transport, 6 runs (18 atoms): from 2 s (7 bands, 30 irreducible k-points) to 35 s (8 bands, 2,205 irreducible k-points) on 4 vCPUs, summing to 58 s.", "Together these used 3.2 vCPU-hours."]}}